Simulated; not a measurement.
{"formula": "C13H10F3NO2", "space_group": "P-1", "property": "effective masses", "method": {"name": "r²SCAN+rVV10 without spin–orbit coupling or phonons, as the bare bands' conductivity masses, averaged over each edge's carriers at 300 K", "program": "The DFT code and BoltzTraP2 26.3.1"}, "notes": ["A carrier's mass is the harmonic mean over directions.", "The distance to the next band is the least at one k-point, among the states within 0.1 eV of the edge.", "A density-of-states mass gives the effective density of states at 300 K, and can lie under the conductivity mass where a band isn't parabolic.", "Values are capped at 50 mₑ. A heavier mass is only rough, and the interpolation's noise can make it far too light.", "Coordinates of k are in the reciprocal axes of the conventional cell."], "caution": "The crystal's structure or ground state is in some doubt; see the notes after the results.", "structure": {"cell": {"a": 4.568, "b": 10.524, "c": 11.766, "alpha": 112.09, "beta": 97.17, "gamma": 88.79}, "sites": [["C", "2i", 0.0493, 0.3868, 0.2068], ["C", "2i", -0.0197, 0.474, 0.6947], ["C", "2i", 0.1176, 0.7702, 0.3908], ["C", "2i", 0.1632, 0.6412, 0.2993], ["C", "2i", 0.16, 0.4607, 0.6068], ["C", "2i", 0.2088, 0.3285, 0.5167], ["C", "2i", 0.2357, 0.8902, 0.3927], ["C", "2i", 0.3487, 0.987, 0.8034], ["C", "2i", 0.3402, 0.6405, 0.2088], ["C", "2i", 0.3617, 0.2423, 0.8918], ["C", "2i", 0.4197, 0.1137, 0.9207], ["C", "2i", 0.4023, 0.8873, 0.2993], ["C", "2i", 0.4596, 0.7584, 0.207], ["H", "2i", 0.1091, 0.9759, 0.7755], ["H", "2i", 0.126, 0.2443, 0.8608], ["H", "2i", 0.1956, 0.9871, 0.464], ["H", "2i", 0.2845, 0.1109, 0.9901], ["H", "2i", 0.2807, 0.5464, 0.6036], ["H", "2i", 0.4207, 0.8943, 0.818], ["H", "2i", 0.3809, 0.5441, 0.1362], ["H", "2i", 0.414, 0.3351, 0.974], ["H", "2i", 0.3485, 0.8859, 0.0413], ["H", "2i", 0.5523, 0.9035, 0.6405], ["O", "2i", 0.0541, 0.2185, 0.519], ["O", "2i", 0.375, 0.3022, 0.4376], ["N", "2i", 0.4972, 0.9945, 0.7037], ["F", "2i", 0.0763, 0.6165, 0.9053], ["F", "2i", 0.0812, 0.7138, 0.7731], ["F", "2i", 0.3328, 0.3526, 0.1946]], "relaxed_in": "r²SCAN+rVV10", "starting_structure": "a measured one from the Crystallography Open Database"}, "values": {"electron_mass_mₑ": 13, "electron_masses_by_direction_mₑ": {"at 7° from a": 7.5, "at 7° from b": 12, "at 5° from the normal to the ab plane": "over 50"}, "electron_density_of_states_mass_mₑ": 9.1, "effective_density_of_conduction_states_at_300_K_per_cm3": 6.9e+20, "conduction_bottom_at": "zone-boundary point k = (0, 0, 0.5)", "distance_to_the_next_conduction_band_eV": 0.24, "hole_mass_mₑ": 4.6, "hole_masses_by_direction_mₑ": {"at 2° from a": 1.6, "at 9° from b": 33, "at 9° from the normal to the ab plane": "over 50"}, "hole_density_of_states_mass_mₑ": 6.1, "effective_density_of_valence_states_at_300_K_per_cm3": 3.8e+20, "valence_top_at": "zone-boundary point k = (0.5, 0, 0)", "distance_to_the_next_valence_band_eV": 0.1}, "ground_state": {"method": "r²SCAN+rVV10", "program": "dft", "energy_above_hull_meV_per_atom": 259, "magnetic_order": "none"}, "notes_on_the_results": {"notes": ["Electrons, whose edge lies at the zone-boundary point k = (0, 0, 0.5): 7.46 mₑ at 7° from a, 12.1 at 7° from b and 67 at 5° from the normal to the ab plane, with a harmonic mean of 13.0. Their density-of-states mass, with all bands and valleys, is 9.10 mₑ. At the edge's own wavevector, the next band lies 0.41 eV higher. Among the states within 0.1 eV of the edge, that vertical distance falls to about 0.24 eV.", "Holes, whose edge lies at the zone-boundary point k = (0.5, 0, 0): 1.63 mₑ at 2° from a, 33.0 at 9° from b and 310 at 9° from the normal to the ab plane, with a harmonic mean of 4.64. Their density-of-states mass, with all bands and valleys, is 6.08 mₑ. At the edge's own wavevector, the next band lies 0.17 eV lower. Among the states within 0.1 eV of the edge, that vertical distance falls to about 0.10 eV.", "The remaining notes are on the crystal's structure and ground state.", "The crystal's relaxation moved far from the starting structure.", "Its volume ends 8% smaller than in the measured structure from which it began. The calculation leaves out thermal and zero-point expansion.", "In our tests on crystals of molecules, so narrow a gap in r²SCAN+rVV10 was typically 25 to 40% narrower than HSE06's, which may itself be too narrow."], "on_the_method": {"known_error": "We have no test on crystals of molecules or on bands as narrow as its electrons' and holes', whose masses depend strongly on the functional, and whose real carriers often hop as small polarons."}}, "run_times": {"this_property": ["r²SCAN+rVV10 single point with band energies, 5 runs (58 atoms, 20 k-points): from 6 s (bands at 1 k-point) to 42 s (bands at 320 k-points) on 16 vCPUs (AMD EPYC), summing to 2.1 min.", "BoltzTraP2, band interpolation and Boltzmann transport (58 atoms, 4 bands, 301 irreducible k-points): 3 s on 4 vCPUs (AMD EPYC).", "Together these used 34 vCPU-minutes."]}}